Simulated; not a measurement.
{"formula": "MnPdVSe4", "space_group": "Cm", "property": "magnetic ground state among collinear orders", "method": {"name": "r²SCAN", "program": "dft", "known_error": "On metals of V to Ni other than oxides and halides in our tests, it told rightly whether a magnet has a net moment or is an antiferromagnet in 82 of 96, made strong magnets' net moments 14% too large on average, and gave moments to 13 of 22 that have no magnetic order. Its competing phases and elements may have used any of our builds. Put on one zero, their energies agreed within 0.13 meV per atom in nine of ten, but about one magnetic run in fifty ended in another state."}, "notes": ["The moments are spins alone, and a site's is that within a sphere whose radius is about 0.4 of its atom's shortest bond.", "A label such as Se1 counts that element's sites, in the structure's order.", "Plain r²SCAN's moments in the antiferromagnetic metals that we tested were about right where the measured ones are large, but 1 to 2 μB too high where those are about 2 μB or less. Plain r²SCAN also gives moments, small or large, to many metals that have no magnetic order.", "Without a U, r²SCAN can turn an insulating sulfide or selenide with moments into a metal, as r²SCAN did GaV₄S₈ in our tests, though most such metals had no gap in HSE06 either."], "caution": "Some of these results are doubtful; see the notes after them.", "values": {"magnetic_order": "antiferromagnetic", "kind_of_order_is_decided_in_this_method": false, "net_moment_μB_per_formula_unit": 0.0, "site_moments_μB": {"Mn": [4.12, -4.12], "V": [1.93, -1.93], "Se1": [0.1, -0.1], "Se2": [0.03, -0.03], "Se3": [0.1, -0.1], "Se4": [0.14, -0.14]}, "list_of_orders": [{"order": "parallel spins", "energy_meV_per_magnetic_atom": 0}, {"order": "the ground state's order (spins opposed in none of the Mn–V pairs at 3.16 Å, all at 4.55 Å, none at 4.70 Å and none at 4.90 Å)", "energy_meV_per_magnetic_atom": 6.7}, {"order": "spins opposed in none of the Mn–V pairs at 3.16 Å, half at 4.55 Å, half at 4.70 Å and none at 4.90 Å", "energy_meV_per_magnetic_atom": 22}, {"order": "spins opposed in none of the Mn–V pairs at 3.16 Å, all at 4.55 Å, all at 4.70 Å and none at 4.90 Å", "energy_meV_per_magnetic_atom": 27}, {"order": "spins opposed in all of the Mn–V pairs at 3.16 Å, none at 4.55 Å, none at 4.70 Å and all at 4.90 Å", "energy_meV_per_magnetic_atom": 29}, {"order": "Mn opposed to V (spins opposed in all of the Mn–V pairs at 3.16 Å, all at 4.55 Å, all at 4.70 Å and all at 4.90 Å)", "energy_meV_per_magnetic_atom": 49}]}, "structure": {"cell": {"a": 13.267, "b": 3.758, "c": 6.376, "beta": 116.51}, "sites": [["Mn", "2a", 0, 0, 0], ["Pd", "2a", 0.2583, 0, 0.2741], ["V", "2a", 0.7353, 0, 0.7084], ["Se", "2a", 0.1218, 0, 0.4573], ["Se", "2a", 0.3612, 0, 0.0168], ["Se", "2a", 0.6327, 0, 0.971], ["Se", "2a", 0.8763, 0, 0.5475]], "relaxed_in": "r²SCAN", "starting_structure": "a calculated one from the Open Quantum Materials Database"}, "ground_state": {"method": "r²SCAN", "program": "dft", "energy_above_hull_meV_per_atom": 75}, "notes_on_the_results": {"notes": ["By their coarse meshes of k-points, the list's energies can be several meV off.", "The magnetic order is undecided, since the lowest states are too close to rank with confidence. One of them has a net moment of 5.9 μB per formula unit, and the values are for another. Spins are parallel out to 3.76 Å, and opposed in all of the Mn–V pairs at 4.59 Å and in none at 4.68 Å. The spins form (001) layers 1.7 to 4.0 Å apart, two up and two down.", "This is the lowest state found from 13 collinear starts. The list's distances and energies, per Mn or V atom, are from rougher runs with fewer k-points, on the structure relaxed from parallel spins. With the two compared states relaxed and with the full k-points, this state lies 2.0 meV per Mn or V atom below parallel spins. The list leaves out further states, from +30 up."]}}